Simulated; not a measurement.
{"formula": "Ba2GaSbO6", "space_group": "Fm-3m", "property": "infrared spectrum", "method": {"name": "r²SCAN, from the harmonic vibrations at Γ and the Born charges", "program": "dft", "known_error": "In our tests of r²SCAN on 200 measured infrared and Raman lines of 41 crystals, half of the frequencies were within 1.6% and nine in ten within 7%, soft ones worst, but no intensity was compared with a measurement."}, "notes": ["By symmetry, the optical modes are A1g + Eg + 2T2g, seen in Raman spectra alone; 4T1u, seen in infrared spectra alone; and T1g + T2u, seen in neither.", "Only a few kinds of bond are examined in naming a mode's motion, so it may also stretch others.", "The lines are at their harmonic, transverse frequencies. Stability away from Γ wasn't calculated. Intensities are areas, averaged over directions and for a mole of the formula as it's written. A relative one has the largest as 100, and is null where symmetry forbids the line. Only the main shares of the kinetic energy are given.", "The values leave out spin–orbit coupling.", "The remaining notes are on the crystal's structure and ground state.", "The gap in r²SCAN is typically 20 to 30% too narrow, by our tests."], "structure": {"cell": {"a": 8.059}, "sites": [["Ba", "8c", 0.25, 0.25, 0.25], ["Ga", "4a", 0, 0, 0], ["Sb", "4b", 0.5, 0.5, 0.5], ["O", "24e", 0.2513, 0, 0]], "relaxed_in": "r²SCAN", "starting_structure": "a calculated one from the Alexandria database"}, "values": {"infrared_active_lines": 4, "strongest_line_cm-1": 223, "its_intensity_km_per_mol": 3455, "total_intensity_km_per_mol": 8374, "highest_polar_longitudinal_frequency_cm-1": 671, "lines": [{"frequency_cm-1": 135, "symmetry": "T2g", "relative_intensity": null, "raman_active": true, "kinetic_energy": "Ba 100%"}, {"frequency_cm-1": 155, "symmetry": "T1g", "relative_intensity": null, "raman_active": false, "kinetic_energy": "O 100%"}, {"frequency_cm-1": 158, "symmetry": "T1u", "relative_intensity": 8, "raman_active": false, "kinetic_energy": "Ba 50%, Sb 22%, Ga 17%"}, {"frequency_cm-1": 223, "symmetry": "T1u", "relative_intensity": 100, "raman_active": false, "kinetic_energy": "Ga 61%, O 34%"}, {"frequency_cm-1": 276, "symmetry": "T2u", "relative_intensity": null, "raman_active": false, "kinetic_energy": "O 100%"}, {"frequency_cm-1": 313, "symmetry": "T1u", "relative_intensity": 58, "raman_active": false, "kinetic_energy": "Sb 46%, O 45%"}, {"frequency_cm-1": 379, "symmetry": "T2g", "relative_intensity": null, "raman_active": true, "kinetic_energy": "O 100%"}, {"frequency_cm-1": 392, "symmetry": "Eg", "relative_intensity": null, "raman_active": true, "kinetic_energy": "O 100%", "motion": "stretches Sb–O and Ga–O"}, {"frequency_cm-1": 568, "symmetry": "T1u", "relative_intensity": 76, "raman_active": false, "kinetic_energy": "O 94%", "motion": "stretches Sb–O and Ga–O"}, {"frequency_cm-1": 720, "symmetry": "A1g", "relative_intensity": null, "raman_active": true, "kinetic_energy": "O 100%", "motion": "stretches Sb–O and Ga–O"}]}, "ground_state": {"method": "r²SCAN", "program": "dft", "energy_above_hull_meV_per_atom": 0, "magnetic_order": "none"}, "notes_on_the_results": {"notes": ["The Born charges, as means over directions and each element's atoms, are 2.77 for Ba, 3.99 for Ga, 4.81 for Sb and −2.39 for O. A line's dipole needn't follow from the mean Born charges, since their principal values run from −3.40 to −1.89 for O. A flat surface's strongest phonon polariton, at which the permittivity is −1, lies at 648 cm⁻¹, and most of its motion is that of lines of higher frequency than the one at 223 cm⁻¹."]}, "run_times": {"this_property": ["r²SCAN DFPT Γ-point phonons, permittivity and Born charges with their ground state (10 atoms, 6×6×6 k-mesh, further k-points of its own for the field's response): 28 s on 16 vCPUs (AMD EPYC)."]}}